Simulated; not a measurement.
{"formula": "SrCa2PdO5", "space_group": "Immm", "property": "relaxed structure and formation energy", "method": {"name": "r²SCAN", "program": "dft", "known_error": "On oxides and halides in our tests, it missed measured formation enthalpies by 0.07 eV per atom and volumes by 1% on average. Its competing phases and elements may have used any of our builds. Put on one zero, their energies agreed within 0.13 meV per atom in nine of ten, but about one magnetic run in fifty ended in another state."}, "notes": ["A learned potential took the relaxation's first steps, and DFT finished it. No distortion of lower symmetry was looked for, except any that an order of spins or orbitals brings, so the crystal may be unstable against one.", "The hull is built from a list of measured and predicted phases of these elements, in the same method. Most of those were relaxed by a learned potential and then loosely by DFT, which in a few left the potential's cell as it was.", "In our tests the cohesive energies of 22 transition metals missed by 0.4 eV per atom on average, and a compound carries its elements' errors in proportion.", "A label such as O1 counts that element's sites, in the structure's order.", "Our list of phases has no other structure of this formula, so none was compared."], "caution": "Some of these results are doubtful; see the notes after them.", "values": {"formation_energy_eV_per_atom": -2.304, "energy_above_hull_meV_per_atom": 58, "cohesive_energy_eV_per_atom": 5.0, "band_gap_eV": 0.12, "gap_is_direct": false, "least_direct_gap_eV": 0.76, "density_g_per_cm3": 4.87, "volume_Å3_per_atom": 13.42, "magnetic_order": "none", "dimensions_of_bonding": 3, "is_polar": false, "nearest_neighbours_Å": {"Pd–O": 1.92, "Ca–O": 2.28, "Sr–O": 2.82}, "neighbours": {"Sr": "10 O (8 at 2.82 and 2 at 2.83 Å)", "Ca": "7 O (2 at 2.28, 1 at 2.34 and 4 at 2.51 Å)", "Pd": "6 O (2 at 1.92 and 4 at 2.01 Å) [PdO₆ octahedron, angles 86 to 94°]", "O1": "2 Pd at 1.92 Å (180° apart), 2 Ca at 2.34 Å and 2 Sr at 2.83 Å", "O2": "1 Pd at 2.01 Å, 3 Ca (1 at 2.28 and 2 at 2.51 Å) and 2 Sr at 2.82 Å"}, "shortest_distances_of_other_pairs_Å": {"Ca–Pd": 3.02, "Sr–Pd": 3.42, "Ca–Ca": 3.53, "Sr–Ca": 3.67, "Sr–Sr": 3.83, "Pd–Pd": 3.83}, "lowest_mixture_of_other_formulas": [{"formula": "Ca2PdO4", "space_group": "Pbam", "share_of_atoms": 0.389, "formation_energy_eV_per_atom": -2.14, "structure_is_from": "OQMD"}, {"formula": "Sr7CaPd2O12", "space_group": "R32", "share_of_atoms": 0.349, "formation_energy_eV_per_atom": -2.477, "structure_is_by_analogy": true}, {"formula": "Ca4PdO6", "space_group": "R-3c", "share_of_atoms": 0.262, "formation_energy_eV_per_atom": -2.54, "structure_is_from": "the Materials Project"}], "energy_above_that_mixture_meV_per_atom": 58}, "structure": {"cell": {"a": 3.834, "b": 5.657, "c": 11.134}, "sites": [["Sr", "2a", 0, 0, 0], ["Ca", "4j", 0.5, 0, 0.2899], ["Pd", "2c", 0.5, 0.5, 0], ["O", "2d", 0.5, 0, 0.5], ["O", "8l", 0, 0.2427, 0.3677]], "relaxed_in": "r²SCAN", "before_relaxation": {"source": "a calculated one from the Alexandria database", "space_group": "Immm", "cell": {"a": 3.884, "b": 5.73, "c": 11.28}, "sites": [["Sr", "2a", 0, 0, 0], ["Ca", "4j", 0.5, 0, 0.2895], ["Pd", "2c", 0.5, 0.5, 0], ["O", "2d", 0.5, 0, 0.5], ["O", "8l", 0, 0.2439, 0.3669]]}}, "notes_on_the_results": {"notes": ["With a gap as narrow as this crystal's, r²SCAN can put the wrong valley lowest, as it does in Ge.", "Through its 10 O, Sr shares faces with 2 Sr, 4 Ca and 4 Pd, edges with 4 Ca, and corners with 2 Sr and 8 Ca. Through its 7 O, Ca shares faces with 2 Sr and 2 Pd, edges with 2 Sr and 6 Ca, and corners with 4 Sr, 1 Ca and 2 Pd. Through its 6 O, Pd shares faces with 4 Sr and 4 Ca, and corners with 4 Ca and 2 Pd (Pd–O–Pd 180°).", "The formation energy is relative to fcc Sr (ferromagnetic in r²SCAN, unlike the real metal; the moments lower that metal by about 8 meV per Sr atom), fcc Ca, fcc Pd (ferromagnetic in r²SCAN, unlike the real metal; the moments lower that metal by about 10 meV per Pd atom) and O₂ molecules.", "No moments survive from a start with parallel spins.", "The band gap is indirect, from a point near k = (0.51, 0, 0) to Γ. The least direct gap lies at Γ. Here k is in the reciprocal axes of the conventional cell.", "In r²SCAN, a gap as narrow as this crystal's is often half the real one, or less."]}, "run_times": {"relaxation_and_ground_state": ["The learned potential PET-MAD, first guess at the structure, which DFT may not use (9 atoms): 13 s on 4 vCPUs (AMD EPYC).", "r²SCAN single point, 5 runs (9 atoms): from 7 s (120 k-points, light settings) to 14 s (384 k-points) on 4 vCPUs (AMD EPYC), summing to 51 s.", "r²SCAN relaxation (9 atoms, 144 k-points, 5 steps): 11 s on 4 vCPUs (AMD EPYC).", "r²SCAN single point with band energies, 2 runs (9 atoms, 192 k-points): 12 s (bands at 28 k-points) and 18 s (bands at 175 k-points) on 4 vCPUs (AMD EPYC).", "Together these used 7.0 vCPU-minutes."]}}